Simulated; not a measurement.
{"formula": "ZnF2", "space_group": "P4_2/mnm", "property": "the optical frequencies, with the atoms that move in each", "method": {"name": "lattice dynamics at Γ, starting from the crystal as relaxed in vdW-DF3-opt2", "program": "VASP 6.6.1", "run_in": "vdW-DF3-opt2", "as_run": ["VASP calculated the vibrations at Γ from displacements in vdW-DF3-opt2, for the relaxed crystal."], "in_general": "The harmonic frequencies at the zone centre of the primitive cell are calculated in the ground state's own method and magnetic order, for a metal or an insulator. They leave out the longitudinal shift, anharmonicity and the rest of the zone, so they can't show that a crystal is stable. Against 15 or more crystals' measurements, r²SCAN's and HSE06's highest frequency was typically 2 or 3% off, more if soft. Our DFT code gives the force constants, or VASP the forces on displaced atoms, from which our own scripts take them. The scripts impose the crystal's symmetry and the acoustic sum rule, and find the modes."}, "notes": ["VASP calculated the vibrations at Γ from displacements in vdW-DF3-opt2, for the relaxed crystal."], "values": {"lowest_optical_vibration_at_Γ_in_cm⁻¹": 50, "highest_vibration_at_Γ_without_the_longitudinal_shift_in_cm⁻¹": 502}, "structure": {"cell": {"a": 4.732, "c": 3.156}, "sites": [["Zn", "2a", 0, 0, 0], ["F", "4f", 0.3035, 0.3035, 0]], "relaxed_in": "vdW-DF3-opt2", "starting_structure": "a measured one from the Crystallography Open Database"}, "notes_on_the_results": {"notes": ["Optical vibrations at Γ in cm⁻¹, each with the element that has the largest share of its kinetic energy: 50 (100% F), 114 (84% Zn), 157 (×2, 74% F), 237 (×2, 100% F), 238 (100% F), 238 (×2, 98% Zn), 287 (63% F), 329 (100% F), 349 (84% F), 374 (×2, 88% F), 502 (100% F). In a polar crystal these are the transverse frequencies.", "Each element's frequency in cm⁻¹, if one of its atoms moved in every primitive cell, all in step, with the other atoms held, as a root mean square over sites and directions: Zn 191 and F 285. That leaves out the forces between an atom and its own copies, the nearest 3.2 Å away, so an atom that moved alone could be far faster. The root mean square of all the frequencies at Γ, with the three acoustic ones as zero, is 257 cm⁻¹."]}, "run_times": {"this_calculation": ["VASP, vdW-DF3-opt2 forces in one displaced cell for Γ phonons, 5 runs (6 atoms, 175 k-points): 35 to 65 s each on 16 vCPUs, summing to 3.6 min."]}}